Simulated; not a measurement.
{"formula": "Zr2Pd2CuAuIn2", "space_group": "P-4m2", "property": "Mössbauer parameters", "of": {"nucleus": "197Au"}, "method": {"name": "r²SCAN", "program": "dft", "known_error": "Those of linear gold(I) were 11 to 38% too small, and those of square-planar gold(III) up to 1.9 mm/s off, most of all where the measured one is near zero."}, "notes": ["Spin–orbit coupling is left out, which can move the gradients at and beside Au and In. In our tests it moved some heavy elements' by next to nothing, and Bi's in Bi₂Se₃ by over half.", "The line was fitted to shifts from −1.47 to +2.45 mm/s, so one outside that range may be further off."], "caution": "Some of these results are doubtful; see the notes after them.", "structure": {"cell": {"a": 4.619, "c": 6.699}, "sites": [["Zr", "2g", 0, 0.5, 0.2445], ["Pd", "1a", 0, 0, 0], ["Pd", "1c", 0.5, 0.5, 0.5], ["Cu", "1b", 0.5, 0.5, 0], ["Au", "1d", 0, 0, 0.5], ["In", "2g", 0, 0.5, 0.761]], "relaxed_in": "r²SCAN", "starting_structure": "a calculated one from the Open Quantum Materials Database"}, "values": {"sites": {"Au": {"isomer_shift_mm_per_s": null, "quadrupole_splitting_mm_per_s": 0.02}}}, "ground_state": {"method": "r²SCAN", "program": "dft", "energy_above_hull_meV_per_atom": 32, "magnetic_order": "none"}, "notes_on_the_results": {"notes": ["The parameters are for atoms at rest. Velocities are for the γ ray of 77.3 keV. The splitting has the sign of eQVzz, for the ground level's tabulated quadrupole moment Q of +547 mb (Stone, IAEA, INDC(NDS)-0833, 2021).", "At Au the isomer shift comes out as +4.32 mm/s.", "At Au, a coarser mesh of k-points changes the quadrupole splitting by 0.02 mm/s.", "So its gradient, in 10²¹ V/m², isn't given as a value: Vzz = +0.21 along c and η = 0.", "By Löwdin's projections in the DFT code, Au's d orbitals hold 9.57 electrons, and dxy + dx²−y² − (dxz + dyz)/2 − dz² is +0.01, with z along the axis of Vzz. These counts move charge from anions to cations, so they compare only between sites with like neighbours, and to about 0.03 electron. A positive imbalance makes Vzz more positive, but uneven p orbitals, which aren't counted, often outweigh it.", "The isomer shift is against a source in Pt, from the density at the nucleus by a straight line that is fitted to the measured shifts of 12 sites. It misses those by nearly a fifth of their range, so the shift isn't given as a value."]}, "run_times": {"this_property": ["r²SCAN single point with electric field gradients (8 atoms, 2,700 k-points): 62 s on 4 vCPUs (Intel Xeon).", "r²SCAN single point with electric field gradients on a coarser k-mesh as a check (8 atoms, 1,280 k-points): 65 s on 4 vCPUs (Intel Xeon).", "r²SCAN single point (8 atoms, 640 k-points): 59 s on 4 vCPUs (AMD EPYC).", "Together these used 12 vCPU-minutes."]}}